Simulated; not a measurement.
{"property": "capture of carriers at a defect's level", "host": "α-Al₂O₃", "formula": "Al2O3", "space_group": "R-3c", "defect": "Cl on a site of O next to a vacancy of O", "symbol": "Cl_O–v_O", "level": "(+2/+1)", "method": "Every value is calculated by DFT, and not measured, in our plane-wave PAW DFT code. Each is under its method's name: the screened hybrid HSE06; DD-r²SCAN, which is r²SCAN with a share of 1/ε∞ = 0.322 of unscreened exact exchange; the middle-range hybrid HISS; or plain r²SCAN, whose gap is too narrow. The cell has 190 sites, on r²SCAN's lattice, with one mean-value k-point and smooth cutoffs centred on 510 eV (HSE06 and HISS) and 540 eV (DD-r²SCAN and r²SCAN). Each charge's start came from a search of many sites, shapes and spins in r²SCAN and HSE06, on an earlier build. HSE06 relaxed those starts. To find two states that a downhill path joins, one charge's structure is then given the other charge and relaxed. Each method relaxed both states at those spins, and followed each along the line through the minima, with closed shells kept unpolarised. Lower electronic states were searched for at both minima's structures, and not at the other points. The points take a looser SCF tolerance than the default, which moved a test's energy by under 0.2 meV. Where the carrier leaves its orbital on the defect, the difference of the two curves is extended as a straight line. Levels have Kumagai and Oba's correction (Phys. Rev. B 89, 195205), and count from that method's own band edges. The ions beyond the cell are added, as a second vibration that a point charge displaces, to the relaxation energies, Huang–Rhys factors, light, barriers and cross-sections. Cross-sections follow Alkauskas, Yan and Van de Walle (Phys. Rev. B 90, 075202), on each method's anharmonic curves. All take HSE06's electron–phonon coupling with the bands within 26 meV of the edge, uncorrected for the cell's charge, and a point charge's Sommerfeld factor at HSE06's harmonic mean mass. That analysis is by our own code. There is no spin–orbit coupling, dispersion term, vibrational entropy or narrowing of the gap by vibrations.", "lab_check": {"result": "This kind missed most of the marks that were set before it was compared with measurements. Only its levels passed. The figures are HSE06's, mostly for Si, Ge and GaN, and no gate oxide or silicon nitride was checked.", "levels": "Passed in HSE06 and DD-r²SCAN, and missed in the other two. 55 of 57 were found, and missed by 0.13 eV on average (10% of the gap), and by up to 0.67. DD-r²SCAN's missed by 0.13, HISS's by 0.18 and r²SCAN's by 0.28. Differences within a host missed by 0.14 eV, which is 90% of their mean size, though those over 0.2 eV had the right sign in 93% of pairs. The only three in oxides (Ga₂O₃ and ZnO) were all about 0.4 eV too shallow (34 to 71% of their depth). HSE06's gaps of GaN and AlN are 8% too narrow, and the other hybrids' 5 to 16% too wide. Oxides' gaps may be further off.", "relaxation_energies": "Missed. 20 were too large by 0.17 eV on average (53% of the measured mean), as an offset and not a factor, and the other hybrids' were larger still. In GaN about 0.07 eV of that comes from how the measured ones are defined. Changes within a host were good to 28%, and those over 0.1 eV had the right sign in 96% of pairs. Ten phonon energies were 37% too low, largely as they leave out the ions beyond the cell.", "light": "Missed. All 16 energies were too low, by 0.45 eV on average (17%; DD-r²SCAN's missed by 12% and HISS's by 11%) and by up to 1.3 in ZnO, though changes over 0.2 eV within a host all had the right sign. Ten widths in GaN were within 11% on average, but their order was unreliable.", "cross_sections": "Missed badly. 30 of 44 got a value. The 16 that release under three times their relaxation energy were off by a median factor of 10, and by up to 10⁵. The other 14 were off by a median factor of about 6,000, and by up to 10¹⁰ or more, nearly all too low, as were all 7 at attractive centres.", "barriers": "Missed. The cross-sections' own had a value for only 11, which missed by 0.02 eV on average, or as much as their size. Of the 16 classical barriers on the curves, 8 were under 0.1 eV, and the rest were 0.12 to 2.3 eV. So a high barrier or a small cross-section here doesn't show that the real capture is slow."}, "known_error": "A random sample, of 69 levels of 25 defects, was repeated in HSE06 in a cell about twice as large, at one k-point. In gaps over 2 eV the levels moved by 0.3% of the gap on average, the relaxation energies by 1.5% of their mean and the barriers by 5% of theirs. In narrower gaps those were 1.3%, 7% and 27%, the last mostly in a few cases. Cross-sections typically moved under twofold, but at worst by over 10⁵ (in Ge). By the later, fuller set of those repeats, about one in nine distances between the minima, and one in seven Huang–Rhys factors, moved by 10% or more. Searching 26 crossings in all coordinates changed their barriers by about 20% of their mean, and lowered 5 by over 0.1 eV. In a small cell, VASP's HSE06 repeated 172 sums of the two relaxation energies to 0.3% of their mean in the wider gaps, and to 0.5% in the narrower. In one more it ended in another electronic state, and was 55% higher. A barrier that rests on an extended curve is rough. Searching 61 defects again, with three times the random moves, found a lower state at 7 of their 183 stable charges (4%).", "definitions": "Q is the mass-weighted distance along the straight line from the higher charge's minimum (x = 0) to the lower's (x = 1). A charge's relaxation energy is its energy at the other's structure above its own minimum. Its phonon energy is from the cell's curvature along Q about that minimum, and its Huang–Rhys factor counts the phonons in its relaxation. A barrier on the curves is the least classical energy at which the two states meet, with the carrier at its band's edge. Tunnelling or a crossing off the line can make a real activation energy far lower, and a repulsive centre's field adds to it. Marcus's is (released − λ)²/4λ, for the mean relaxation energy λ, where the two are within twofold. A capture is inverted if it releases more than the final charge's relaxation energy. Light's energies are vertical ones, between the level and that band's edge. They're given where they lie in the gap and both charges keep the carrier on the defect, and don't show that it glows. A width is at half height, for a Gaussian. It takes one vibration along the line for all those in the cell, and so is narrower than they would give wherever soft and stiff ones both take part. A cross-section is for direct capture by many phonons alone, into one final structure, and is the coefficient over √(3kT/m), with the density-of-states mass. It leaves out capture through excited or hydrogen-like states, other vibrations, Auger capture and light, so a real one can be far larger. The carrier is taken to be in its band, though many oxides trap holes by themselves. A host's atom between the sites, with an empty site beside it, has sometimes just swung aside by about 1 Å, with its bonds whole. A small v is a vacancy.", "notes_with_values_in_HSE06_unless_they_name_another_method": ["Some of these results are doubtful; see the notes after them."], "band_gap_eV": {"HSE06": 8.11, "DD-r²SCAN": 10.15, "HISS": 9.45, "r²SCAN": 7.15}, "level_above_valence_band_eV": {"HSE06": 3.74, "DD-r²SCAN": 4.99, "HISS": 4.51, "r²SCAN": 3.0}, "distance_between_the_minima_u½Å": {"HSE06": 2.98, "DD-r²SCAN": 2.95, "HISS": 3.03, "r²SCAN": 2.88}, "longest_move_of_an_atom_Å": {"HSE06": 0.5, "DD-r²SCAN": 0.5, "HISS": 0.52, "r²SCAN": 0.48}, "part_of_each_relaxation_energy_from_ions_beyond_the_cell_eV": 0.39, "states": [{"charge": 2, "net_spin_μB": 1, "structure_in_HSE06": "One Cl lies on a 4-fold site of O, with 4 Al at 2.14 to 2.30 Å and 7 O at 2.63 to 2.77 Å. A 4-fold site of O is empty, 2.58 Å from the Cl.", "relaxation_energy_eV": {"HSE06": 1.97, "DD-r²SCAN": 2.05, "HISS": 2.09, "r²SCAN": 1.89}, "phonon_energy_meV": {"HSE06": 47, "DD-r²SCAN": 48, "HISS": 48, "r²SCAN": 46}, "Huang_Rhys_factor": {"HSE06": 37.0, "DD-r²SCAN": 38.0, "HISS": 39.0, "r²SCAN": 36.0}}, {"charge": 1, "net_spin_μB": 0, "structure_in_HSE06": "One Cl lies on a 4-fold site of O, with 4 Al at 2.14 to 2.29 Å and 6 O at 2.64 to 2.73 Å. A 4-fold site of O is empty, 2.61 Å from the Cl.", "relaxation_energy_eV": {"HSE06": 1.68, "DD-r²SCAN": 1.71, "HISS": 1.75, "r²SCAN": 1.64}, "phonon_energy_meV": {"HSE06": 39, "DD-r²SCAN": 39, "HISS": 39, "r²SCAN": 39}, "Huang_Rhys_factor": {"HSE06": 37.0, "DD-r²SCAN": 37.0, "HISS": 38.0, "r²SCAN": 36.0}}], "electron_capture": {"reaction": "Cl_O–v_O(+2) + e⁻ → Cl_O–v_O(+1)", "centre": "attractive", "energy_released_eV": {"HSE06": 4.38, "DD-r²SCAN": 5.16, "HISS": 4.94, "r²SCAN": 4.15}, "barrier_on_the_curves_eV": {"DD-r²SCAN": "over 2.5", "HISS": "over 2.5"}, "Marcus's_barrier_eV": {"HSE06": 0.89, "DD-r²SCAN": 1.43, "HISS": 1.18, "r²SCAN": 0.81}, "emitted_light_eV": {"HSE06": 2.69, "DD-r²SCAN": 3.45, "HISS": 3.18, "r²SCAN": 2.52}, "its_width_at_0_K_eV": {"HSE06": 0.66, "DD-r²SCAN": 0.67, "HISS": 0.67, "r²SCAN": 0.66}, "absorbed_light_that_frees_the_carrier_eV": {"HSE06": 6.34, "DD-r²SCAN": 7.21, "HISS": 7.03, "r²SCAN": 6.05}, "doubts_on_the_cross_section": "An attractive centre often captures much faster through its hydrogen-like states.", "direct_multiphonon_cross_section_at_300_K_cm²": {"HSE06": 9.3e-24, "DD-r²SCAN": "under 1e-24", "HISS": "under 1e-24", "r²SCAN": 1.4e-22}, "in_HSE06": {"coupling_eV_per_u½Å": 0.088, "coupling_taken_at": "Cl_O–v_O(+1)", "Sommerfeld_factor_at_300_K": 20.0, "coefficient_at_300_K_cm³_per_s": 1.7e-16, "cross_section_cm²": {"150 K": 5e-24, "450 K": 4.1e-23}, "its_activation_energy_near_300_K_eV": 0.06}}, "hole_capture": {"reaction": "Cl_O–v_O(+1) + h⁺ → Cl_O–v_O(+2)", "centre": "repulsive", "energy_released_eV": {"HSE06": 3.74, "DD-r²SCAN": 4.99, "HISS": 4.51, "r²SCAN": 3.0}, "Marcus's_barrier_eV": {"HSE06": 0.5, "DD-r²SCAN": 1.29, "HISS": 0.87, "r²SCAN": 0.22}, "emitted_light_eV": {"HSE06": 1.77, "DD-r²SCAN": 2.94, "HISS": 2.41, "r²SCAN": 1.1}, "its_width_at_0_K_eV": {"HSE06": 0.73, "DD-r²SCAN": 0.75, "HISS": 0.76, "r²SCAN": 0.72}, "absorbed_light_that_frees_the_carrier_eV": {"HSE06": 5.42, "DD-r²SCAN": 6.7, "HISS": 6.26, "r²SCAN": 4.63}, "direct_multiphonon_cross_section_at_300_K_cm²": {"HSE06": "under 1e-24", "DD-r²SCAN": "under 1e-24", "HISS": "under 1e-24", "r²SCAN": 2.3e-22}, "in_HSE06": {"coupling_eV_per_u½Å": 0.0008, "coupling_taken_at": "Cl_O–v_O(+2)", "Sommerfeld_factor_at_300_K": 0.0013}}, "agreement_between_methods": {"the_level_lies": {"in the gap's lower half": "HSE06, DD-r²SCAN, HISS and r²SCAN"}, "the_lower_barrier_on_the_curves_is": {"the hole's": "HSE06, DD-r²SCAN, HISS and r²SCAN"}, "the_electron's_capture_is": {"inverted": "HSE06, DD-r²SCAN, HISS and r²SCAN"}, "the_hole's_capture_is": {"inverted": "HSE06, DD-r²SCAN, HISS and r²SCAN"}, "range_of_λ_among_the_hybrids_as_percent_of_its_mean": 5}, "atoms_in_HSE06": {"orbital_that_takes_the_carrier": "By Löwdin's projections at x = 0.4 and one k-point, which can make like atoms differ, it has 24% on Al2 (mostly p), 21% on Al1 (mostly p), 10% on Al3 (mostly p) and 9% on Al4 (mostly p), and 2% on the half of the atoms that is furthest from the defect.", "bonds_and_near_distances_that_change_most_Å_from_+2_to_+1": ["Al2–Al1 3.396 → 2.836", "Al3–Al2 3.846 → 3.313", "Al2–O2 1.873 → 2.405", "Al4–Al2 3.452 → 3.074", "Al2–O1 1.933 → 2.039", "Al6–O2 2.013 → 1.908", "Al1–O3 1.876 → 1.977", "Al7–O4 1.934 → 2.003", "O2–Al7 1.891 → 1.829"], "shortest_distances_between_a_vacancy's_neighbours_Å": ["Al–Al 2.72 → 2.64 (2.65 in the perfect crystal)", "Al–Al 2.95 → 2.80 (2.79 in the perfect crystal)", "Al–Al 3.40 → 2.84 (3.22 in the perfect crystal)", "Al–Al 3.45 → 3.07 (2.79 in the perfect crystal)", "Al–Al 3.85 → 3.31 (3.50 in the perfect crystal)", "Al–Al 3.68 → 3.50 (3.50 in the perfect crystal)"], "columns": "atom | place at x = 0, in Å from the defect's middle | move to x = 1, in Å | moments at x = 0 and 1, in μB", "nearest_atoms": ["Cl1 | -0.74 0.04 1.05 | -0.03 0.02 0.02 | 0.04 0.00", "Al1 | 2.49 0.08 -1.96 | -0.12 -0.02 0.07 | 0.21 0.00", "Al2 | 0.05 1.70 -0.23 | 0.18 -0.36 -0.30 | 0.17 0.00", "Al4 | 0.10 -1.72 0.18 | 0.01 0.07 -0.03 | 0.09 0.00", "Al5 | -2.65 0.03 2.11 | 0.00 0.01 0.01 | 0.01 0.00", "Al6 | 0.03 1.55 2.60 | 0.01 0.03 -0.08 | 0.00 0.00", "O1 | 1.46 1.47 1.07 | 0.01 -0.02 0.01 | 0.03 0.00", "O2 | -0.71 2.72 1.14 | 0.01 0.01 0.05 | 0.00 0.00", "Al7 | -2.40 2.83 0.28 | 0.10 -0.03 0.01 | 0.00 0.00", "O3 | 3.86 0.06 -3.23 | -0.03 0.01 0.02 | 0.00 0.00", "O4 | -3.81 2.80 -1.04 | 0.02 0.00 0.00 | 0.00 0.00"]}, "curves_in_HSE06": {"columns": "x | Q in u½Å | the cell's energy in eV above its own minimum, of Cl_O–v_O(+2) | of Cl_O–v_O(+1). Brackets mark a point that the curve leaves out, as one charge's electrons are changing their state there or before it, and a dash one that wasn't obtained.", "points": ["-0.79 | -2.35 | 2.672 | 5.771", "-0.63 | -1.88 | 1.462 | 4.250", "-0.46 | -1.36 | 0.653 | 3.063", "-0.27 | -0.81 | 0.199 | 2.175", "0.00 | 0.00 | 0.000 | 1.286", "0.20 | 0.60 | 0.080 | 0.828", "0.40 | 1.19 | 0.293 | 0.480", "0.60 | 1.79 | 0.615 | 0.223", "0.80 | 2.38 | 1.040 | 0.059", "1.00 | 2.98 | 1.574 | 0.000", "1.31 | 3.91 | 2.658 | 0.172", "1.57 | 4.69 | 3.832 | 0.632", "1.83 | 5.44 | 5.224 | 1.431", "2.08 | 6.19 | (6.725) | 2.634"]}, "host_crystal": {"primitive_cell_Å": ["-4.7596 0.0000 0.0000", "2.3798 -4.1219 0.0000", "-2.3798 1.3740 4.3321"], "supercell_matrix": [[-2, -3, -1], [0, 2, -1], [3, 0, -1]], "nearest_image_Å": 12.7, "means_over_directions_in_r²SCAN": {"optical_permittivity": 3.1, "static_permittivity": 10.1, "mean_longitudinal_optical_phonon_meV": 108}, "masses_of_one_band_and_valley_in_HSE06": {"electron": {"density_of_states": 0.38, "harmonic_mean": 0.38}, "hole": {"density_of_states": 2.1, "harmonic_mean": 0.9}}}, "notes_on_the_results": {"notes_with_values_in_HSE06_unless_they_name_another_method": ["This Cl_O–v_O(+1) lies 0.18 eV above the lowest that was found at that charge, and so is metastable. The level between the two charges' lowest states is at 3.56 eV from the valence band's edge.", "In the search for starts this pair at +2 lay above its separated parts at every Fermi level, so there it isn't bound, and would last only while they can't move.", "In HISS the bound on the electron's barrier holds only on this straight line. Two parabolas with the mean relaxation energy would cross at under half that height, so a bent path may be far lower."]}, "run_times": ["HSE06 relaxation and search for lower electronic states in our DFT code, 4 runs (189 atoms): 20 to 26 s each on one H100.", "HSE06 in our DFT code: both charges' relaxations, the points of both curves, and the searches for lower electronic states (189 atoms): 153 s on one H100.", "HSE06 relaxation of the perfect supercell, and band edges in the primitive cell, in our DFT code (190 atoms): 22 s on one H200.", "HSE06 electron–phonon couplings with the band edges in our DFT code (189 atoms): 111 s on one H100.", "DD-r²SCAN in our DFT code: both charges' relaxations, the points of both curves, and the searches for lower electronic states (189 atoms): 196 s on one H100.", "DD-r²SCAN relaxation of the perfect supercell, and band edges in the primitive cell, in our DFT code (190 atoms): 14 s on one H200.", "HISS in our DFT code: both charges' relaxations, the points of both curves, and the searches for lower electronic states (189 atoms): 226 s on one H100.", "HISS relaxation of the perfect supercell, and band edges in the primitive cell, in our DFT code (190 atoms): 28 s on one H200.", "r²SCAN in our DFT code: both charges' relaxations, the points of both curves, and the searches for lower electronic states (189 atoms): 652 s on 32 vCPUs (Intel Xeon 6975P-C).", "r²SCAN relaxation of the perfect supercell, and band edges in the primitive cell, in our DFT code (190 atoms): 12 s on 32 vCPUs (AMD EPYC)."]}